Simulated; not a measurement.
{"formula": "Rb3Sr2USe6", "space_group": "C2/m", "property": "refractive index and optical absorption", "method": {"name": "r²SCAN+rVV10 by independent particles, moved to HSE06's gap, without excitons, local fields, phonons or spin–orbit coupling", "program": "dft", "known_error": "We have no test on magnets, and in our tests on 54 other crystals with direct gaps over 1.2 eV, it missed the refractive index measured below the gap by 3% on average."}, "notes": ["In a magnet one shift for all transitions is crude, and those within an ion's own shell, which colour many such crystals, are missing. With uranium, spin–orbit coupling could lower the edge by anything from almost nothing to about 1.2 eV, and no value from this spectrum is corrected for that. If p, d or f levels of uranium form a band edge, spin–orbit coupling mixes them, which can brighten a weak or forbidden transition, though not one that parity forbids, and can shrink the spread between polarisations. r²SCAN+rVV10 misplaces the f levels of uranium, so the transitions from or to them are unreliable.", "Spin–orbit coupling, which is left out, splits a partly filled f shell, and may change the gap and this spectrum markedly.", "The onsets share the error of HSE06's gap. We have no test on such magnets, and in our tests on four magnetic dioxides of actinides HSE06 missed the measured gap by 0.3 eV on average.", "The remaining notes are on the crystal's structure and ground state.", "A partly filled 5f shell has several states in r²SCAN, and a calculation can end in one that is up to 0.1 eV per atom above the lowest, with another gap and another ranking of the magnetic orders.", "The ground state's moments on uranium are the spins alone, without the orbital moments that spin–orbit coupling brings. The real moments on uranium, and their order, may be quite different, or they may vanish.", "r²SCAN puts the filled 5f levels of uranium too high and the empty ones too low, so the real gap may be much wider than r²SCAN's.", "With spin–orbit coupling a gap in r²SCAN+rVV10 is usually too narrow, so it needn't be nearer the real one than the gap without.", "r²SCAN+rVV10 can choose the wrong magnetic order, or give one to a crystal that really has none."], "caution": "The crystal's structure or ground state is in some doubt; see the notes after the results.", "structure": {"cell": {"a": 7.615, "b": 13.169, "c": 8.246, "beta": 107.94}, "sites": [["Rb", "2a", 0, 0, 0], ["Rb", "4g", 0, 0.3257, 0], ["Sr", "4h", 0, 0.1659, 0.5], ["U", "2d", 0, 0.5, 0.5], ["Se", "4i", 0.2683, 0, 0.704], ["Se", "8j", 0.2181, 0.349, 0.7016]], "relaxed_in": "r²SCAN+rVV10", "starting_structure": "a calculated one from the Alexandria database"}, "values": {"refractive_index_at_long_wavelengths": 2.17, "electronic_permittivity": 4.72, "refractive_index_at_589_nm": 2.34, "refractive_index_at_589_nm_by_polarisation": {"perpendicular to the ab plane": 2.28, "along b": 2.38, "along a": 2.38}, "birefringence_at_long_wavelengths": 0.063, "birefringence_at_589_nm": 0.102, "abbe_number": null, "onset_of_direct_absorption_at_1_per_μm_eV": 2.59, "onset_above_band_gap_eV": 0.3, "onset_of_direct_absorption_at_10_per_μm_eV": 2.84, "direct_absorption_at_589_nm_per_μm": 0, "efficiency_of_an_ideal_solar_cell_0.5_μm_thick_by_direct_absorption_percent": 9.7}, "ground_state": {"method": "r²SCAN+rVV10", "program": "dft", "energy_above_hull_meV_per_atom": 0, "magnetic_order": "antiferromagnetic"}, "notes_on_the_results": {"notes": ["Every transition is moved up by 0.91 eV, which makes the least direct gap 2.33 eV, as in HSE06. The band gap in HSE06 is 2.30 eV, and without phonons nothing is absorbed between the two.", "The transition across r²SCAN+rVV10's least direct gap is forbidden or nearly so: its Kane energy 2|p|²/m is under 0.01 eV. The first transition at that point whose mean Kane energy is 1 eV or more lies 2.52 eV higher.", "Some polarisation reaches 1 per μm at 2.58 eV, and at 2.66 eV all of them do, a spread of 0.09 eV. The first polarisation lies at 47° from c and the last at 30° from a, 90° apart.", "Up to 9 eV, the mean ε₂, smoothed by 0.1 eV, has peaks of 2.6 at 3.2 eV, 2.6 at 3.8 eV, 5.1 at 5.6 eV and 5.5 at 8.2 eV.", "The mean index rises by 0.2589 from 656 to 486 nm, for an Abbe number of 5.2, which doesn't count, since the crystal absorbs at or near those wavelengths.", "Sunlight (AM1.5G) offers 9.0 mA/cm² above the band gap of 2.30 eV, of which a film 500 nm thick on a mirror, with no reflection at its front, absorbs 5.3. With only the radiative loss of a perfect absorber with that gap, a film's efficiency would be 9.7%.", "The remaining notes are on the crystal's structure and ground state.", "The spins lie 7.6 Å or more apart and hardly couple, so they would be paramagnetic at all but the lowest temperatures.", "The ground state's band edges weren't searched for again with spin–orbit coupling, so its gap with that may be too wide."]}, "run_times": {"this_property": ["HSE06 single point with band energies, 2 runs (24 atoms, 12 k-points, bands at 8 k-points, spin-polarised): 17 min each on 32 vCPUs (Intel Xeon).", "PBEsol+U single point, 2 runs (24 atoms, 4 k-points, spin-polarised): 47 s to 6.3 min each on 4 vCPUs (Intel Xeon).", "PBEsol+U search for the lowest filling of the orbitals (24 atoms, 4 k-points, spin-polarised, light settings): 9.6 min on 4 vCPUs (Intel Xeon).", "r²SCAN+rVV10 single point with independent-particle optics, 2 runs (24 atoms, 48 k-points, spin-polarised): 2.1 min (1 k-point for the optics, 83 empty bands) and 35 min (179 empty bands, k·p interpolation between the k-points) on 16 vCPUs.", "Together these used 29 vCPU-hours."]}}